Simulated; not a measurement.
{"formula": "Cs3NbBr7", "space_group": "Cm", "property": "effective masses", "method": {"name": "r²SCAN+rVV10 without spin–orbit coupling or phonons, as the bare bands' conductivity masses, averaged over each edge's carriers at 300 K", "program": "The DFT code and BoltzTraP2 26.3.1"}, "notes": ["A carrier's mass is the harmonic mean over directions.", "The distance to the next band is the least at one k-point, among the states within 0.1 eV of the edge.", "A density-of-states mass is that of one band with both spins which would hold as many carriers.", "The moments are held in their order, which a real crystal may have lost at 300 K. Another order, even of nearly the same energy, can halve or double a heavy mass.", "Values are capped at 50 mₑ. A heavier mass is only rough, and the interpolation's noise can make it far too light.", "Coordinates of k are in the reciprocal axes of the conventional cell.", "The remaining notes are on the crystal's structure and ground state.", "Without a U, the gap in r²SCAN+rVV10 of a compound with moments on an open d shell can be several times too narrow.", "r²SCAN+rVV10 can choose the wrong magnetic order, or give one to a crystal that really has none."], "caution": "Some of these results are doubtful; see the notes after them.", "structure": {"cell": {"a": 9.487, "b": 10.41, "c": 9.261, "beta": 109.51}, "sites": [["Cs", "2a", 0, 0, 0], ["Cs", "4b", 0.0904, 0.2603, 0.5223], ["Nb", "2a", 0.4978, 0, 0.0424], ["Br", "2a", 0.38, 0, 0.2652], ["Br", "2a", 0.601, 0, 0.8163], ["Br", "2a", 0.8865, 0, 0.596], ["Br", "4b", 0.1847, 0.3262, 0.1855], ["Br", "4b", 0.3134, 0.1754, 0.9016]], "relaxed_in": "r²SCAN+rVV10", "starting_structure": "a calculated one from the Alexandria database"}, "values": {"electron_mass_mₑ": 6.6, "electron_masses_by_direction_mₑ": {"along b": 4.3, "along a": 4.7, "normal to the ab plane": "over 50"}, "electron_density_of_states_mass_mₑ": 4.2, "effective_density_of_conduction_states_at_300_K_per_cm3": 2.1e+20, "conduction_bottom_at": "zone-boundary point k = (0, 0, 0.5)", "distance_to_the_next_conduction_band_of_its_spin_eV": 0.02, "distance_to_the_conduction_bottom_of_the_other_spin_eV": 0.48, "hole_mass_mₑ": 17, "hole_masses_by_direction_mₑ": {"at 16° from c": 10, "at 16° from the normal to the bc plane": 22, "along b": 33}, "hole_density_of_states_mass_mₑ": 8.8, "effective_density_of_valence_states_at_300_K_per_cm3": 6.5e+20, "valence_top_at": "zone-boundary point k = (0.5, 0.5, −0.5)", "distance_to_the_next_valence_band_of_its_spin_eV": 1.36, "distance_to_the_valence_top_of_the_other_spin_eV": 1.45}, "ground_state": {"method": "r²SCAN+rVV10", "program": "dft", "energy_above_hull_meV_per_atom": 91, "magnetic_order": "ferromagnetic", "kind_of_order_is_decided_in_this_method": false}, "notes_on_the_results": {"notes": ["Electrons, whose edge lies at the zone-boundary point k = (0, 0, 0.5): 4.27 mₑ along b, 4.66 along a and 140 normal to the ab plane, with a harmonic mean of 6.58. Their density-of-states mass, that of one band with both spins which would hold as many carriers as all their valleys do, is 4.16 mₑ. At the edge's own wavevector, the next band of its spin lies 0.11 eV higher. Among the states within 0.1 eV of the edge, that vertical distance falls to about 0.02 eV. The other spin's edge lies about 0.48 eV higher.", "The gap of these bands, 0.48 eV, is well under HSE06's, 1.57, so their edges may be other states than the real ones, or have other shapes.", "The remaining notes are on the crystal's structure and ground state.", "The magnetic order is undecided, since the lowest states are too close to rank with confidence."], "on_the_method": {"known_error": "We have no test on magnets or on bands as narrow as its electrons' and holes', whose masses depend strongly on the functional, and whose real carriers often hop as small polarons."}}, "run_times": {"this_property": ["r²SCAN+rVV10 single point with band energies, 5 runs (11 atoms, 96 k-points, spin-polarised): from 38 s (bands at 19 k-points) to 2.8 min (bands at 320 k-points) on 16 vCPUs, summing to 7.0 min.", "BoltzTraP2, band interpolation and Boltzmann transport (11 atoms, 4 bands, 274 irreducible k-points): 4 s on 4 vCPUs (AMD EPYC).", "Together these used 1.9 vCPU-hours."]}}